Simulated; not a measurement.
{"formula": "Ca4SmO(BO3)3", "space_group": "Cm", "property": "effective masses", "method": {"name": "r²SCAN without spin–orbit coupling or phonons, as the bare bands' conductivity masses, averaged over each edge's carriers at 300 K", "program": "Our DFT code and BoltzTraP2 26.3.1"}, "notes": ["A carrier's mass is the harmonic mean over directions.", "The distance to the next band is the least at one k-point, among the states within 0.1 eV of the edge.", "Real 4f levels, which are left out, can lie within the gap, and then take the place of a band edge.", "The remaining notes are on the crystal's structure and ground state.", "Sm is calculated as trivalent, with its 4f electrons held in the core, so their moment and levels are left out. Its PAW file is pslibrary's, regenerated with an added f projector that was set by agreement with VASP.", "Sm's empty 4f level may really lie below the conduction band, and narrow the gap.", "The gap in r²SCAN is usually too narrow, unless a real 4f level lies inside it."], "caution": "Some of these results are doubtful; see the notes after them.", "structure": {"cell": {"a": 8.093, "b": 15.981, "c": 3.574, "beta": 101.35}, "sites": [["Ca", "4b", 0, 0.1129, 0], ["Ca", "4b", 0.1242, 0.3176, 0.331], ["Sm", "2a", 0.3578, 0, 0.6705], ["B", "2a", 0.7355, 0, 0.3736], ["B", "4b", 0.3106, 0.1944, 0.7558], ["O", "2a", 0.1822, 0, 0.0901], ["O", "2a", 0.5618, 0, 0.2762], ["O", "4b", 0.1543, 0.1708, 0.5578], ["O", "4b", 0.3215, 0.4252, 0.4222], ["O", "4b", 0.3273, 0.269, 0.9502], ["O", "4b", 0.4496, 0.1437, 0.7547]], "relaxed_in": "r²SCAN", "starting_structure": "a measured one from the Crystallography Open Database"}, "values": {"electron_mass_mₑ": 0.74, "electron_masses_by_direction_mₑ": {"at 4° from c": 0.47, "along b": 0.76, "at 4° from the normal to the bc plane": 1.6}, "electron_density_of_states_mass_mₑ": 0.75, "effective_density_of_conduction_states_at_300_K_per_cm3": 1.6e+19, "conduction_bottom_at": "Γ", "distance_to_the_next_conduction_band_eV": 0.49, "hole_mass_mₑ": 3.2, "hole_masses_by_direction_mₑ": {"along b": 2.1, "at 17° from [101]": 2.6, "at 26° from [10−1]": 12}, "hole_density_of_states_mass_mₑ": 3.4, "effective_density_of_valence_states_at_300_K_per_cm3": 1.6e+20, "valence_top_at": "Γ", "distance_to_the_next_valence_band_eV": 0.16}, "ground_state": {"method": "r²SCAN", "program": "our DFT code", "energy_above_hull_meV_per_atom": 0, "magnetic_order_without_4f_moments": "none"}, "notes_on_the_results": {"on_the_method": {"known_error": "We have no test on bands as narrow as its holes', whose masses depend strongly on the functional, and whose real carriers often hop as small polarons."}}, "run_times": {"this_property": ["Our DFT code, r²SCAN single point with band energies, 5 runs (18 atoms, 48 k-points): from 11 s (bands at 78 k-points) to 38 s (bands at 290 k-points) on 16 vCPUs, summing to 2.2 min.", "BoltzTraP2, band interpolation and Boltzmann transport (18 atoms, 4 bands, 597 irreducible k-points): 5 s on 4 vCPUs (AMD EPYC).", "Together these used 36 vCPU-minutes."]}}